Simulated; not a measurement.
{"formula": "Tl3Tm2ScTe6", "space_group": "C2/m", "property": "refractive index and optical absorption", "method": {"name": "r²SCAN+rVV10 by independent particles, moved to HSE06's gap, without excitons, local fields, phonons or spin–orbit coupling", "program": "our DFT code", "known_error": "We have no test with 4f electrons held in the core, and in our tests on 54 other crystals with direct gaps over 1.2 eV, it missed the refractive index measured below the gap by 3% on average."}, "notes": ["Coordinates of k are in the reciprocal axes of the conventional cell.", "The remaining notes are on the crystal's structure and ground state.", "Tm is calculated as trivalent, with its 4f electrons held in the core, so their moment and levels are left out. Its PAW file is pslibrary's, regenerated with an added f projector that was set by agreement with VASP.", "Tm's empty 4f level may really lie below the conduction band, and narrow the gap.", "Without spin–orbit coupling, a narrow gap in r²SCAN+rVV10 of a compound of Sb, Te, Hg or Tl can be too wide as well as too narrow.", "With spin–orbit coupling a gap in r²SCAN+rVV10 is usually too narrow, so it needn't be nearer the real one than the gap without.", "The ground state's values with spin–orbit coupling are our DFT code's without it, plus the changes that VASP finds in r²SCAN, since our DFT code can't add it with our PAW files that hold 4f electrons in the core."], "caution": "Some of these results are doubtful; see the notes after them.", "values": {"refractive_index_at_long_wavelengths": 3.05, "electronic_permittivity": 9.32, "refractive_index_at_589_nm": 3.59, "refractive_index_at_589_nm_by_polarisation": {"along b": 3.57, "at 4° from a": 3.58, "nearly perpendicular to the ab plane": 3.63}, "birefringence_at_long_wavelengths": 0.105, "birefringence_at_589_nm": 0.057, "abbe_number": null, "onset_of_direct_absorption_at_1_per_μm_eV": 2.01, "onset_above_band_gap_eV": 1.22, "onset_of_direct_absorption_at_10_per_μm_eV": 2.47, "direct_absorption_at_589_nm_per_μm": 1.2, "efficiency_of_an_ideal_solar_cell_0.5_μm_thick_by_direct_absorption_percent": 8.4}, "structure": {"cell": {"a": 7.473, "b": 12.937, "c": 8.451, "beta": 107.13}, "sites": [["Tl", "2a", 0, 0, 0], ["Tl", "4g", 0, 0.3299, 0], ["Tm", "4h", 0, 0.1662, 0.5], ["Sc", "2d", 0, 0.5, 0.5], ["Te", "4i", 0.2451, 0, 0.7115], ["Te", "8j", 0.2321, 0.3373, 0.7085]], "relaxed_in": "r²SCAN+rVV10", "starting_structure": "a calculated one from the Alexandria database"}, "ground_state": {"method": "r²SCAN+rVV10", "program": "our DFT code", "energy_above_hull_meV_per_atom": 2, "magnetic_order_without_4f_moments": "none"}, "notes_on_the_results": {"notes": ["Every transition is moved up by 0.37 eV, which makes the least direct gap 1.29 eV, as in HSE06. The band gap in HSE06 is 0.80 eV, and without phonons nothing is absorbed between the two.", "The transition across r²SCAN+rVV10's least direct gap, at the zone-boundary point k = (0, 0, 0.5), is weak: its Kane energy 2|p|²/m is 0.06 eV, as a mean over polarisations. The first transition at that point whose mean Kane energy is 1 eV or more lies 1.11 eV higher.", "Direct absorption that is under 1 per μm, but can still matter in a thick piece, begins at the least direct gap of 1.29 eV.", "Some polarisation reaches 1 per μm at 1.74 eV, and at 2.20 eV all of them do, a spread of 0.46 eV. The first polarisation lies nearly perpendicular to the ab plane and the last along b, 90° apart.", "Up to 8 eV, the mean ε₂, smoothed by 0.1 eV, has a peak of 20 at 4.2 eV.", "Light of 589 nm lies above the direct gap, so the index there is the real part of a complex one, which we haven't tested and which can change fast with the wavelength. The mean index rises by 0.5881 from 656 to 486 nm, for an Abbe number of 4.4, which doesn't count, since the crystal absorbs at or near those wavelengths.", "Sunlight (AM1.5G) offers 54.6 mA/cm² above the band gap of 0.80 eV, of which a film 500 nm thick on a mirror, with no reflection at its front, absorbs 18.7 by direct transitions. With only the radiative loss of a perfect absorber with that gap, a film's efficiency would be 8.4%. With so indirect a gap a real film also absorbs with a phonon's help, as silicon does, and could be far more efficient.", "With Tl, spin–orbit coupling could lower the edge by anything from almost nothing to about 1.2 eV, and no value from this spectrum is corrected for that. If p, d or f levels of Tl and Te form a band edge, spin–orbit coupling mixes them, which can brighten a weak or forbidden transition, though not one that parity forbids, and can shrink the spread between polarisations. The 4f electrons of Tm are held in the core, so every transition from or to them is missing, and the real crystal can absorb light below these onsets.", "Spin–orbit coupling, which is left out, may take much of so narrow a gap or invert it, which would make this spectrum's edge false.", "The onsets share the error of HSE06's gap. We have no test on a narrow gap among heavy atoms with 4f electrons in the core, and in our tests on 56 compounds of Tl, Pb or Bi, HSE06 without spin–orbit coupling missed the measured gap by 0.5 eV on average, and was usually too wide.", "The remaining notes are on the crystal's structure and ground state.", "The ground state's band edges weren't searched for again with spin–orbit coupling, so its gap with that may be too wide."]}, "run_times": {"this_property": ["Our DFT code, HSE06 single point with band energies (12 atoms, 45 k-points, bands at 7 k-points): 10 min on 16 vCPUs (Intel Xeon).", "Our DFT code, r²SCAN+rVV10 single point with independent-particle optics (12 atoms, 100 k-points, 167 bands, k·p interpolation between the k-points): 83 s on 16 vCPUs (Intel Xeon).", "Our DFT code, r²SCAN+rVV10 single point with independent-particle optics (12 atoms, 100 k-points, 1 k-point for the optics, 35 empty bands): 30 s on 16 vCPUs (Intel Xeon).", "Together these used 3.2 vCPU-hours."]}}